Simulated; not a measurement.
{"formula": "La2Ni7Al3", "space_group": "P2/m", "property": "plasma frequency and Fermi velocity", "method": {"name": "r²SCAN", "program": "The DFT code and BoltzTraP2 26.3.1", "known_error": "In our tests on 28 metals, its plasma frequencies missed the measured ones by 13% in the median and were mostly too high, most of all in the magnets Fe and FeSn, at 1.7 and 2.6 times the measured."}, "notes": ["BoltzTraP2 interpolated the bands from 2289 irreducible k-points. The sums over the Fermi surface are at 300 K, without spin–orbit coupling. The plasma frequency is Drude's, unscreened. All electrons are taken to have one mean free path λ, which isn't calculated. Correlations that make electrons heavier are left out."], "values": {"plasma_frequency_eV": 3.57, "rms_fermi_velocity_1e5_m_per_s": 3.36, "resistivity_times_mean_free_path_1e-16_ohm_m2": 13.9, "lowest_plasma_frequency_eV": 3.23, "highest_plasma_frequency_eV": 3.81, "resistivity_times_mean_free_path_along_best_axis_1e-16_ohm_m2": 12.5, "resistivity_times_mean_free_path_along_worst_axis_1e-16_ohm_m2": 17.1}, "structure": {"cell": {"a": 5.165, "b": 4.032, "c": 8.773, "beta": 91.26}, "sites": [["La", "2m", 0.2488, 0, 0.2364], ["Ni", "1b", 0, 0.5, 0], ["Ni", "1e", 0.5, 0.5, 0], ["Ni", "1f", 0, 0.5, 0.5], ["Ni", "2m", 0.2535, 0, 0.9164], ["Ni", "2m", 0.2512, 0, 0.5807], ["Al", "1h", 0.5, 0.5, 0.5], ["Al", "2n", 0.2392, 0.5, 0.7571]], "relaxed_in": "r²SCAN", "starting_structure": "a calculated one, made by putting other elements into a structure from the Materials Project or the Crystallography Open Database and relaxing it with the learned potential PET-OMat"}, "ground_state": {"method": "r²SCAN", "program": "dft", "energy_above_hull_meV_per_atom": 39, "magnetic_order": "none"}, "notes_on_the_results": {"notes": ["The plasma frequency is 3.81 eV at 11° from c, 3.65 along b and 3.23 at 11° from the normal to the bc plane, with a root mean square of 3.57. On their own k-mesh, these sums have 0.66 states per eV and atom at the Fermi level.", "The resistivity times λ is 12.5 × 10⁻¹⁶ Ω m² at 12° from c, 13.1 along b and 17.1 at 12° from the normal to the bc plane, with a harmonic mean of 13.9."]}, "run_times": {"this_property": ["r²SCAN single point with band energies, 9 runs (12 atoms, 252 k-points): from 14 s (bands at 116 k-points) to 29 s (bands at 763 k-points) on 16 vCPUs (AMD EPYC), summing to 3.7 min.", "BoltzTraP2, band interpolation and Boltzmann transport, 4 runs (12 atoms, 8 bands): from 3 s (116 irreducible k-points) to 28 s (2,289 irreducible k-points) on 4 vCPUs (AMD EPYC), summing to 39 s.", "Together these used 61 vCPU-minutes."]}}